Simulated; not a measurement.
{"material": "amorphous Si₈₉B₁₁ oxynitride with 62% N", "nominal_atomic_percent": {"B": 4.43, "N": 37.05, "O": 22.71, "Si": 35.82}, "how_its_cells_were_made": "The learned potential PET-MAD-S 1.6 cooled 6 melts of about 98 atoms (starting temperature 4000 to 4300 K) at 110 to 120 K/ps, with its pressure corrected to DFT's, to 45% of their starting temperature, and then to 300 K in a few ps. VASP, in r²SCAN+rVV10 without spin, then relaxed each glass's atoms and volume at 0 K. Springs kept the hot anions from pairing. So fast a quench leaves more disorder than a real glass has, and the composition may really crystallise or unmix.", "cell": "Number 5 of 6. One cell's values scatter about the glass's.", "atoms_in_the_cell": {"B": 5, "N": 37, "O": 24, "Si": 36}, "structure": {"method": "A learned potential's quench, last relaxed in r²SCAN+rVV10 by our DFT code.", "cubic_cell_side_angstrom": 10.557, "positions_angstrom": {"B": [[3.71, 2.36, 4.92], [9.41, 0.61, 5.87], [0.38, 3.67, 7.7], [8.87, 0.35, 1.94], [5.63, 6.79, 1.23]], "N": [[8.37, 3.81, 1.97], [4.13, 10.37, 9.56], [1.09, 3.48, 6.5], [6.75, 8.56, 8.99], [2.42, 1.83, 5.11], [0.87, 10.53, 9.3], [8.27, 7.42, 3.79], [5.99, 5.51, 8.54], [8.57, 6.47, 8.47], [6.36, 9.21, 4.66], [4.33, 6.42, 1.74], [1.26, 9.87, 4.48], [5.43, 2.51, 8.78], [2.77, 1.54, 7.8], [2.56, 7.71, 3.42], [4.84, 2.32, 5.9], [8.31, 9.68, 2.52], [10.16, 3.09, 4.16], [1.62, 6.05, 1.27], [9.56, 5.35, 5.73], [0.35, 7.61, 4.72], [8.03, 3.71, 7.78], [6.47, 0.17, 10.16], [2.33, 9.08, 7.94], [0.42, 7.64, 9.76], [0.23, 0.6, 6.36], [1.4, 5.17, 4.13], [8.68, 0.72, 8.65], [9.08, 9.86, 5.26], [0.37, 8.52, 1.92], [8.81, 7.47, 0.75], [1.71, 1.23, 2.55], [6.82, 6.02, 1.61], [9.29, 1.48, 2.66], [0.48, 3.62, 1.78], [9.38, 10.47, 0.63], [4.32, 2.7, 3.67]], "O": [[5.6, 3.69, 1.82], [9.79, 5.87, 2.88], [3.07, 3.92, 1.64], [3.76, 10.45, 4.16], [10.45, 8.63, 7.21], [4.51, 8.81, 6.51], [7.23, 3.04, 4.27], [7.16, 3.88, 10.32], [6.1, 0.88, 3.54], [3.86, 6.93, 8.26], [10.54, 4.88, 8.13], [10.36, 2.51, 8.15], [2.76, 8.4, 0.81], [4.42, 1.73, 0.84], [6.79, 7.49, 6.67], [6.65, 10.28, 7.15], [9.8, 2.33, 10.48], [8.56, 1.66, 6.14], [5.6, 7.95, 0.48], [3.79, 4.19, 7.58], [2.63, 6.92, 6.09], [9.69, 5.12, 0.0], [3.63, 5.12, 10.01], [4.81, 9.08, 2.44]], "Si": [[2.61, 0.06, 8.73], [9.51, 6.63, 9.95], [5.23, 10.05, 3.68], [9.97, 0.8, 9.88], [1.51, 1.76, 6.52], [0.38, 2.18, 2.77], [4.23, 2.58, 7.5], [3.31, 7.97, 7.15], [9.07, 5.16, 7.45], [2.27, 0.58, 3.96], [8.81, 2.14, 7.68], [6.64, 3.88, 8.8], [6.11, 8.96, 6.31], [1.08, 8.61, 3.43], [1.3, 7.67, 0.73], [5.81, 2.26, 4.42], [3.66, 7.95, 2.14], [9.37, 8.96, 1.35], [8.61, 2.86, 3.41], [6.95, 7.01, 8.24], [3.2, 5.38, 0.98], [8.0, 9.15, 4.11], [9.67, 3.68, 0.79], [9.56, 6.57, 4.5], [1.92, 6.73, 4.67], [0.8, 5.11, 2.46], [5.12, 1.22, 10.01], [5.54, 9.24, 10.04], [0.75, 8.91, 8.57], [4.27, 5.41, 8.55], [0.16, 9.47, 5.76], [7.29, 10.25, 8.68], [8.3, 6.66, 2.19], [0.33, 4.21, 5.17], [4.23, 2.87, 2.0], [6.93, 4.33, 1.31]]}}, "density": {"method": "The volume that VASP's r²SCAN+rVV10 gave after the learned potential's quench.", "known_error": "It was 4% from the measured density (root mean square) in 45 oxide glasses and dense films.", "g_per_cm3": 2.78}, "thermal_conductivity": {"method": "Calculated by the harmonic theory of Allen and Feldman, in r²SCAN+rVV10 without spin, by our plane-wave PAW DFT code. That relaxed the cell's atoms again at its volume, to 0.003 eV/Å, and found its force constants by perturbation theory, at 500 eV and Γ. They were interpolated to 4×4×4 wavevectors, with the long-ranged forces of the Born charges. A mode's diffusivity sums its couplings to the others by the heat flux, and we gave that sum's delta function a Gaussian's standard deviation of 1.8 meV, which is four spacings of the lower half of the modes. The modes have Bose–Einstein statistics, and the structure is frozen at every temperature. Anharmonicity, the long free paths of sound waves, any electrons' heat and a film's interfaces are left out.", "known_error": "It usually reads low, and it failed its check on films. For about 55 bulk oxide glasses at room temperature, it gave a median 0.8 of the measured value, and 0.65 to 1.1 for eight in ten. About a quarter of those were measured as diffusivities, which we multiplied by our own heat capacities. For 19 oxide and nitride films the median was 0.8 too, but that range was 0.5 to 1.6, and it predicted the changes between one laboratory's films no better than assuming none. In–Zn and In–Ga–Zn oxides read 0.45 to 0.75, and no oxide of Hf or Zr could be checked. Other temperatures are nearly unchecked, and the cold values can be much lower still, as Si₃N₄'s was at 100 K.", "cautions": ["Some of these results are doubtful; see the notes after them."], "at_300_k_w_per_m_k": 1.22, "along_x_y_and_z_at_300_k_w_per_m_k": [1.16, 1.29, 1.22], "by_temperature_w_per_m_k": {"100 K": 0.467, "150 K": 0.737, "200 K": 0.944, "250 K": 1.1, "300 K": 1.22, "400 K": 1.38, "500 K": 1.48, "600 K": 1.55}, "notes_on_the_results": {"cautions": ["In this cell, halving or doubling the Gaussian changes the value at 100 K by 11%."]}}, "dielectric_response": {"method": "Perturbation theory in r²SCAN+rVV10 by our DFT code, on a shifted 2×2×2 mesh, with the ions' part from the harmonic modes at Γ. One soft mode can dominate that part in a cell.", "known_error": "These weren't themselves checked against measurements. In 356 oxide cells both constants were a median 2% above those of a method in VASP, whose static constant erred by about 25% against measured oxides. That one was 1.6 to 1.8 times too high for five of nine films with much La or Zr, and only 0.4 to 0.6 of the four highest measured constants, those of Nb₂O₅, SrTa₂O₆, LaLuO₃ and a bismuth borate.", "electronic_dielectric_constant": 3.33, "static_dielectric_constant": 6.63, "mean_born_charges_e": {"B": 2.07, "N": -2.23, "O": -1.92, "Si": 3.28}}, "run_times": ["r²SCAN+rVV10 relaxation, perturbation theory with a field and Allen–Feldman sums in our DFT code (102 atoms): 393 s on 16 vCPUs (AMD EPYC)."]}